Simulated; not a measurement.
{"formula": "SrAu2(SO4)4", "space_group": "C2/c", "property": "relaxed structure and formation energy", "method": {"name": "r²SCAN", "program": "dft", "known_error": "On oxides and halides in our tests, it missed measured formation enthalpies by 0.07 eV per atom and volumes by 1% on average. Its competing phases and elements may have used any of our builds. Put on one zero, their energies agreed within 0.13 meV per atom in nine of ten, but about one magnetic run in fifty ended in another state."}, "notes": ["A learned potential took the relaxation's first steps, and DFT finished it. No distortion of lower symmetry was looked for, except any that an order of spins or orbitals brings, so the crystal may be unstable against one.", "The values with spin–orbit coupling rest on a further run, with no atom moved. All the others leave it out.", "The hull is built from a list of measured and predicted phases of these elements, in the same method. Most of those were relaxed by a learned potential and then loosely by DFT, which in a few left the potential's cell as it was.", "In our tests the cohesive energies of 22 transition metals missed by 0.4 eV per atom on average, and a compound carries its elements' errors in proportion.", "A label such as Au1 counts that element's sites, in the structure's order.", "In our tests on compounds of Rh, Ir, Pd, Pt or Au with oxygen or a halogen, the gap in r²SCAN was typically 30 to 50% narrower than HSE06's, which may itself be too wide."], "structure": {"cell": {"a": 9.8, "b": 15.754, "c": 10.566, "beta": 115.29}, "sites": [["Sr", "4e", 0, 0.371, 0.25], ["Au", "4a", 0, 0, 0], ["Au", "4c", 0.25, 0.25, 0], ["S", "8f", 0.0672, 0.1948, 0.5337], ["S", "8f", 0.2056, 0.4436, 1.005], ["O", "8f", 0.0068, 0.1186, 0.4348], ["O", "8f", 0.0365, 0.2116, 0.8944], ["O", "8f", 0.0584, 0.2643, 0.4418], ["O", "8f", 0.1267, 0.0386, 0.9037], ["O", "8f", 0.1404, 0.428, 0.1013], ["O", "8f", 0.1439, 0.4886, 0.4053], ["O", "8f", 0.1928, 0.3653, 0.9143], ["O", "8f", 0.2119, 0.1768, 0.6465]], "relaxed_in": "r²SCAN", "before_relaxation": {"source": "a calculated one from the Materials Project", "space_group": "C2/c", "cell": {"a": 9.954, "b": 15.966, "c": 10.65, "beta": 114.61}, "sites": [["Sr", "4e", 0, 0.3703, 0.25], ["Au", "4a", 0, 0, 0], ["Au", "4c", 0.25, 0.25, 0], ["S", "8f", 0.0694, 0.195, 0.5381], ["S", "8f", 0.2043, 0.4433, 0.9994], ["O", "8f", 0.0143, 0.1193, 0.4393], ["O", "8f", 0.0375, 0.2116, 0.8937], ["O", "8f", 0.0649, 0.2635, 0.4467], ["O", "8f", 0.1314, 0.0387, 0.9066], ["O", "8f", 0.135, 0.4287, 0.0925], ["O", "8f", 0.1464, 0.4903, 0.3979], ["O", "8f", 0.1952, 0.3648, 0.9108], ["O", "8f", 0.2094, 0.1776, 0.6536]]}}, "values": {"formation_energy_eV_per_atom": -1.365, "energy_above_hull_meV_per_atom": 0, "cohesive_energy_eV_per_atom": 4.23, "band_gap_eV": 2.22, "gap_is_direct": false, "least_direct_gap_eV": 2.28, "density_g_per_cm3": 3.9, "volume_Å3_per_atom": 16.03, "magnetic_order": "none", "formation_energy_with_spin_orbit_eV_per_atom": -1.372, "band_gap_with_spin_orbit_eV": 2.27, "least_direct_gap_with_spin_orbit_eV": 2.33, "dimensions_of_bonding": 3, "is_polar": false, "nearest_neighbours_Å": {"S–O": 1.43, "Au–O": 2.0, "Sr–O": 2.48}, "neighbours": {"Sr": "8 O at 2.48 to 2.66 Å", "Au1 and Au2": "4 O at 2.00 to 2.01 Å [AuO₄ square]", "S1 and S2": "4 O at 1.43 to 1.53 Å", "O1, O2, O4 and O7": "1 S at 1.53 Å and 1 Au at 2.00 to 2.01 Å (S–O–Au 118 to 124°)", "O3, O5, O6 and O8": "1 S at 1.43 to 1.44 Å and 1 Sr at 2.48 to 2.66 Å"}, "lowest_mixture_of_other_formulas": [{"formula": "AuSO4", "space_group": "Pbca", "share_of_atoms": 0.522, "formation_energy_eV_per_atom": -0.924, "structure_is_from": "the Materials Project"}, {"formula": "SrS3O10", "space_group": "P2_1/c", "share_of_atoms": 0.304, "formation_energy_eV_per_atom": -1.731, "structure_is_by_analogy": true}, {"formula": "SrSO4", "space_group": "Pnma", "share_of_atoms": 0.13, "formation_energy_eV_per_atom": -2.422, "structure_is_from": "the Materials Project"}, {"formula": "O2", "space_group": "C2/m", "share_of_atoms": 0.043, "formation_energy_eV_per_atom": -0.028, "structure_is_from": "the Materials Project"}], "energy_above_that_mixture_meV_per_atom": -39}, "notes_on_the_results": {"notes": ["Through its 8 O, Sr shares corners with 8 S. Through its 4 O, each Au shares corners with 4 S. Through its 4 O, each S shares corners with 2 Sr and 2 Au.", "The formation energy is relative to fcc Sr (ferromagnetic in r²SCAN, unlike the real metal; the moments lower that metal by about 8 meV per Sr atom), fcc Au, orthorhombic S₈ and O₂ molecules.", "Another structure of this formula, one built by analogy with a form of BaAu₂S₄O₁₆, in space group C2/m, lies 2 meV per atom below the crystal, which counts as a tie, and its volume is about 5% smaller.", "The relaxed crystal is itself among the listed phases, one from the Materials Project, and the Materials Project or the COD lists a sample in its space group.", "No moments survive from a start with parallel spins.", "The band gap is indirect, from Γ to a point near k = (0.57, 0, −0.25). The least direct gap lies at Γ. Here k is in the reciprocal axes of the conventional cell."]}, "run_times": {"relaxation_and_ground_state": ["The learned potential PET-MAD, first guess at the structure, which DFT may not use (46 atoms): 17 s on 4 vCPUs (AMD EPYC).", "r²SCAN single point, 2 runs (46 atoms): 18 s (16 k-points, spin-polarised) and 23 s (63 k-points) on 16 vCPUs (AMD EPYC).", "r²SCAN single point (46 atoms, 8 k-points): 21 s on 4 vCPUs (AMD EPYC).", "r²SCAN relaxation (46 atoms, 16 k-points, 7 steps): 20 s on 16 vCPUs (AMD EPYC).", "r²SCAN single point with band energies, 2 runs (46 atoms, 16 k-points): 19 s (bands at 16 k-points) and 37 s (bands at 57 k-points) on 16 vCPUs (AMD EPYC).", "r²SCAN+SOC single point with band energies (46 atoms, 8 k-points, bands at 11 k-points): 37 s on 16 vCPUs (AMD EPYC).", "Together these used 44 vCPU-minutes."]}}